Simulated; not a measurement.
{"formula": "PaO(PO4)", "space_group": "C2/c", "property": "orbital make-up of the electronic states", "method": {"name": "r²SCAN, with Löwdin's projections of the states", "program": "our DFT code", "known_error": "In our tests on 61 crystals, our DFT code and VASP agreed within 0.05 eV on a centre and 1 point on a share nine times in ten, but another choice of orbitals often changes a share by 10 to 60% of itself, and typically moves a centre by 0.1 eV, or by 0.3 for an early metal's d and 0.7 for a metal's p."}, "notes": ["Our DFT code projects the states on free atoms' orbitals, made orthogonal by Löwdin's method, and our own script averages over energy, so counts and shares are approximate.", "A shell's centre is the mean energy of the middle 80% of its filled states, over all its element's atoms, and its marks are the means around their 10% and 90% points. Its count includes its share of the bonds, so a formally empty shell has one too.", "What a shell has below the lowest energy that is counted, as in the 2s bands of N, O and F, is left out, so its count can be short.", "Energies are from the valence-band top, and states are counted down to −12 eV. A shell may have gaps between its marks, so its centre is a mean and needn't be a level. Weight in a distant band can pull a mark far out, and the centre too.", "In reality the 5f states of Pa are much changed by spin–orbit coupling and by correlation, which are left out, so their figures are only a rough guide.", "The shares of the highest filled and the lowest empty state are means over any states that are degenerate with them. Those within 0.3 eV can differ, since a flatter band nearby can outweigh that state.", "The rest of the states lies in shells that aren't named, such as most elements' outer s, or in no orbital, as between the atoms. Most metals' empty p shells aren't projected on, so their neighbours' counts and shares take in part of that weight.", "The d shell of Pa is wide enough to take in part of the neighbours' states, so its weight in the filled states can be too high.", "The remaining notes are on the crystal's structure and ground state.", "Few compounds of Pa have been made, so a missing competing phase is likelier than usual.", "Where empty 5f levels set the gap, that in r²SCAN can be far narrower than a hybrid functional's, and we haven't tested it against measurement.", "With spin–orbit coupling a gap in r²SCAN is usually too narrow, so it needn't be nearer the real one than the gap without."], "caution": "The crystal's structure or ground state is in some doubt; see the notes after the results.", "values": {"filled_shells": {"Pa 6d": {"electrons_per_atom": 1.5, "centre_eV": -3.34, "lower_mark_eV": -6.5, "upper_mark_eV": -1.4}, "Pa 5f": {"electrons_per_atom": 1.4, "centre_eV": -1.99, "lower_mark_eV": -4.5, "upper_mark_eV": -0.6}, "P 3p": {"electrons_per_atom": 1.0, "centre_eV": -4.92, "lower_mark_eV": -5.9, "upper_mark_eV": -2.8}, "O 2p": {"electrons_per_atom": 4.8, "centre_eV": -2.43, "lower_mark_eV": -5.6, "upper_mark_eV": -0.6}}, "shares_within_0.3_eV_of_the_valence_band_top_percent": {"O 2p": 86, "Pa 5f": 7, "Pa 6d": 1, "the rest": 6}, "shares_within_0.3_eV_of_the_conduction_band_bottom_percent": {"Pa 5f": 99, "O 2p": 1, "the rest": 1}, "shares_of_the_highest_filled_state_percent": {"O 2p": 79, "Pa 5f": 13, "the rest": 8}, "shares_of_the_lowest_empty_state_percent": {"Pa 5f": 99, "the rest": 1}}, "structure": {"cell": {"a": 8.031, "b": 7.887, "c": 8.065, "beta": 120.11}, "sites": [["Pa", "4a", 0, 0, 0], ["P", "4e", 0, 0.3775, 0.25], ["O", "4e", 0, 0.9309, 0.25], ["O", "8f", 0.0013, 0.2642, 0.0946], ["O", "8f", 0.1806, 0.4886, 0.3413]], "relaxed_in": "r²SCAN", "starting_structure": "a calculated one from the Alexandria database"}, "ground_state": {"method": "r²SCAN", "program": "our DFT code", "energy_above_hull_meV_per_atom": 0, "magnetic_order": "none"}, "notes_on_the_results": {"notes": ["The remaining notes are on the crystal's structure and ground state.", "Only estimates put some other structures of this formula higher, so one may still be lower. They rest partly on a stored DFT result in our DFT code's r²SCAN+rVV10, shifted by a fit to the scale of our DFT code's r²SCAN, and partly on a structure that a learned potential relaxed, and DFT didn't."]}, "run_times": {"this_property": ["Our DFT code, r²SCAN single point with density of states (14 atoms, 5×5×5 k-mesh, 11×11×11 k-mesh for the density of states): 23 s on 16 vCPUs (AMD EPYC)."]}}